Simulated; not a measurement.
{"series": "on α-cristobalite SiO₂(101) with 4.9 single silanols per nm²: first MgCp₂ binds at O–H and loses Cp as CpH; then H₂O replaces the grafted group's Cp with OH, releasing CpH; and in this step HfL₄ binds at the grafted group's O–H and loses L as HL", "what_changes": "the ligand L", "about": "These values are gathered from the members' own records, and the series may have further members that aren't given here. A pair of members is compared in the methods that have both. The methods disagree on it if two put it in opposite orders, each by more than any stated margin, and it's otherwise too close to tell if one is within that margin. Signs are counted likewise. A percentage is null where the mean size is within the margin. Agreement between methods doesn't show that they're right.", "quantities": [{"quantity": "the barrier from the lowest earlier minimum on the surface to the saddle, in eV", "methods_and_checks": ["Plane-wave PAW DFT on slabs in the DFT code, with no zero-point terms. A learned potential proposed the structures, r²SCAN+rVV10 converged them, and any other method is a single point on those. This sort of step missed our check against measurements. Against 4 measured apparent activation energies, of silanes with silica's OH and of water with Al–CH₃, with zero-point terms added, r²SCAN+rVV10 was off by 0.27 eV on average (31% of their mean size), and too low in 2. On the same structures the error was 0.26 eV (30%) in HSE06-D3(BJ), 0.28 eV (33%) in rev-vdW-DF2, 0.48 eV (56%) in RPBE. Of 5 differences over 0.3 eV between those cases, r²SCAN+rVV10 had the right sign in 3, and was off by 0.45 eV (55%) on average. One reference was measured in supercritical CO₂, and one is our slope through two measured rates. No barrier of a metal precursor, or on a nitride, was checked. As a rough test of energies, one molecule's ligand exchanges in r²SCAN+rVV10 released this share of a whole cycle's measured heat, which includes the film's condensation: 72% for Al₂O₃. RPBE has no dispersion term, so can put a state that dispersion binds, as it does a large adsorbed molecule, far too high. The methods' agreement is therefore also counted without it."], "members": [{"member": "Cl", "note": "Its own record lists a doubt. Its largest rise ends at a product far above its lowest. In such a lowest product the bridging O usually keeps an H, and the graft can gain a further bond to the surface, which the value includes.", "r²SCAN+rVV10": 1.91, "HSE06-D3(BJ)": 1.9, "rev-vdW-DF2": 1.6, "RPBE": 0.78, "ωB97M-V": 2.04}, {"member": "NMe₂", "note": "Its own record lists a doubt. Its largest rise ends at a product far above its lowest. In such a lowest product the bridging O usually keeps an H, and the graft can gain a further bond to the surface, which the value includes.", "r²SCAN+rVV10": 0.73, "HSE06-D3(BJ)": 0.63, "rev-vdW-DF2": 0.56, "RPBE": 0.42, "ωB97M-V": 0.8}], "agreement": {"margin": 0.03, "all methods but RPBE": {"on_each_member's_sign": {"agree": 2, "disagree": 0}, "on_each_pair's_order": {"agree": 1, "disagree": 0}}, "all methods": {"on_each_member's_sign": {"agree": 2, "disagree": 0}, "on_each_pair's_order": {"agree": 1, "disagree": 0}}, "HSE06-D3(BJ) against r²SCAN+rVV10": {"on_each_member's_sign": {"agree": 2, "disagree": 0}, "on_each_pair's_order": {"agree": 1, "disagree": 0}, "mean_difference": -0.055, "mean_absolute_difference_as_percent_of_the_mean_size": 4.2, "mean_absolute_difference_in_changes_between_members_as_percent_of_their_mean_size": 7.6}, "rev-vdW-DF2 against r²SCAN+rVV10": {"on_each_member's_sign": {"agree": 2, "disagree": 0}, "on_each_pair's_order": {"agree": 1, "disagree": 0}, "mean_difference": -0.24, "mean_absolute_difference_as_percent_of_the_mean_size": 18.2, "mean_absolute_difference_in_changes_between_members_as_percent_of_their_mean_size": 11.9}, "ωB97M-V against r²SCAN+rVV10": {"on_each_member's_sign": {"agree": 2, "disagree": 0}, "on_each_pair's_order": {"agree": 1, "disagree": 0}, "mean_difference": 0.1, "mean_absolute_difference_as_percent_of_the_mean_size": 7.6, "mean_absolute_difference_in_changes_between_members_as_percent_of_their_mean_size": 5.1}, "RPBE against r²SCAN+rVV10": {"on_each_member's_sign": {"agree": 2, "disagree": 0}, "on_each_pair's_order": {"agree": 1, "disagree": 0}, "mean_difference": -0.72, "mean_absolute_difference_as_percent_of_the_mean_size": 54.5, "mean_absolute_difference_in_changes_between_members_as_percent_of_their_mean_size": 69.5}}}, {"quantity": "the largest rise on the whole way from the reactants to the products, any desorption included, in eV", "methods_and_checks": ["Plane-wave PAW DFT on slabs in the DFT code, with no zero-point terms. A learned potential proposed the structures, r²SCAN+rVV10 converged them, and any other method is a single point on those. This sort of step missed our check against measurements. Against 4 measured apparent activation energies, of silanes with silica's OH and of water with Al–CH₃, with zero-point terms added, r²SCAN+rVV10 was off by 0.27 eV on average (31% of their mean size), and too low in 2. On the same structures the error was 0.26 eV (30%) in HSE06-D3(BJ), 0.28 eV (33%) in rev-vdW-DF2, 0.48 eV (56%) in RPBE. Of 5 differences over 0.3 eV between those cases, r²SCAN+rVV10 had the right sign in 3, and was off by 0.45 eV (55%) on average. One reference was measured in supercritical CO₂, and one is our slope through two measured rates. No barrier of a metal precursor, or on a nitride, was checked. As a rough test of energies, one molecule's ligand exchanges in r²SCAN+rVV10 released this share of a whole cycle's measured heat, which includes the film's condensation: 72% for Al₂O₃. RPBE has no dispersion term, so can put a state that dispersion binds, as it does a large adsorbed molecule, far too high. The methods' agreement is therefore also counted without it."], "members": [{"member": "Cl", "note": "Its own record lists a doubt. Its largest rise ends at a product far above its lowest. In such a lowest product the bridging O usually keeps an H, and the graft can gain a further bond to the surface, which the value includes.", "r²SCAN+rVV10": 2.15, "HSE06-D3(BJ)": 2.13, "rev-vdW-DF2": 1.78, "RPBE": 0.78, "ωB97M-V": 2.22}, {"member": "NMe₂", "note": "Its own record lists a doubt. Its largest rise ends at a product far above its lowest. In such a lowest product the bridging O usually keeps an H, and the graft can gain a further bond to the surface, which the value includes.", "r²SCAN+rVV10": 1.26, "HSE06-D3(BJ)": 1.19, "rev-vdW-DF2": 1.13, "RPBE": 0.42, "ωB97M-V": 1.28}], "agreement": {"margin": 0.03, "all methods but RPBE": {"on_each_member's_sign": {"agree": 2, "disagree": 0}, "on_each_pair's_order": {"agree": 1, "disagree": 0}}, "all methods": {"on_each_member's_sign": {"agree": 2, "disagree": 0}, "on_each_pair's_order": {"agree": 1, "disagree": 0}}, "HSE06-D3(BJ) against r²SCAN+rVV10": {"on_each_member's_sign": {"agree": 2, "disagree": 0}, "on_each_pair's_order": {"agree": 1, "disagree": 0}, "mean_difference": -0.045, "mean_absolute_difference_as_percent_of_the_mean_size": 2.6, "mean_absolute_difference_in_changes_between_members_as_percent_of_their_mean_size": 5.6}, "rev-vdW-DF2 against r²SCAN+rVV10": {"on_each_member's_sign": {"agree": 2, "disagree": 0}, "on_each_pair's_order": {"agree": 1, "disagree": 0}, "mean_difference": -0.25, "mean_absolute_difference_as_percent_of_the_mean_size": 14.7, "mean_absolute_difference_in_changes_between_members_as_percent_of_their_mean_size": 27.0}, "ωB97M-V against r²SCAN+rVV10": {"on_each_member's_sign": {"agree": 2, "disagree": 0}, "on_each_pair's_order": {"agree": 1, "disagree": 0}, "mean_difference": 0.045, "mean_absolute_difference_as_percent_of_the_mean_size": 2.6, "mean_absolute_difference_in_changes_between_members_as_percent_of_their_mean_size": 5.6}, "RPBE against r²SCAN+rVV10": {"on_each_member's_sign": {"agree": 2, "disagree": 0}, "on_each_pair's_order": {"agree": 1, "disagree": 0}, "mean_difference": -1.1, "mean_absolute_difference_as_percent_of_the_mean_size": 64.8, "mean_absolute_difference_in_changes_between_members_as_percent_of_their_mean_size": 59.6}}}, {"quantity": "the saddle's energy from the gas, in eV"}, {"quantity": "the adsorption energy, in eV"}, {"quantity": "the reaction energy, in eV"}]}